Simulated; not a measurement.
{"formula": "Ba2LaIn2Sb4", "space_group": "C2/m", "property": "electric field gradients and quadrupole couplings", "method": {"name": "r²SCAN+rVV10", "program": "dft", "known_error": "In our tests on 74 crystals, 83 quadrupole couplings of various elements lay typically 10% from the measured ones, and within 25% four times in five, though small ones can be far off."}, "notes": ["The gradients are for atoms at rest. Vzz is the tensor's principal value of largest size. A coupling is the size of eQVzz/h, for the isotope's tabulated quadrupole moment Q (Stone, IAEA, INDC(NDS)-0833, 2021). A site's number counts its element's sites in the structure's order.", "Spin–orbit coupling is left out, which can move the gradients at and beside In and Sb. In our tests it moved some heavy elements' by next to nothing, and Bi's in Bi₂Se₃ by over half."], "caution": "Some of these results are doubtful; see the notes after them.", "values": {"sites": {"Ba": {"Vzz_1e21_V_per_m2": 1.46, "asymmetry": 0.63, "isotope": "137Ba", "quadrupole_coupling_size_MHz": 8.35, "highest_NQR_line_MHz": 4.44}, "La": {"Vzz_1e21_V_per_m2": 6.95, "asymmetry": 0.26, "isotope": "139La", "quadrupole_coupling_size_MHz": 34.6, "highest_NQR_line_MHz": 7.37}, "In": {"Vzz_1e21_V_per_m2": -7.11, "asymmetry": 0.81, "isotope": "115In", "quadrupole_coupling_size_MHz": 133, "highest_NQR_line_MHz": 20.9}, "Sb1": {"Vzz_1e21_V_per_m2": -19.8, "asymmetry": 0.35, "Vzz_axis": "at 70° to its shortest bond (to In)", "isotope": "121Sb", "quadrupole_coupling_size_MHz": 260, "highest_NQR_line_MHz": 76.2}, "Sb2": {"Vzz_1e21_V_per_m2": 27.0, "asymmetry": 0.03, "Vzz_axis": "towards a neighbouring In", "isotope": "121Sb", "quadrupole_coupling_size_MHz": 354, "highest_NQR_line_MHz": 106}}}, "structure": {"cell": {"a": 16.926, "b": 4.784, "c": 8.197, "beta": 109.47}, "sites": [["Ba", "4i", 0.1277, 0, 0.5701], ["La", "2a", 0, 0, 0], ["In", "4i", 0.3293, 0, 0.0058], ["Sb", "4i", 0.2087, 0, 0.2088], ["Sb", "4i", 0.4898, 0, 0.2654]], "relaxed_in": "r²SCAN+rVV10", "starting_structure": "a calculated one from the Alexandria database"}, "ground_state": {"method": "r²SCAN+rVV10", "program": "dft", "energy_above_hull_meV_per_atom": 54, "magnetic_order": "none"}, "notes_on_the_results": {"notes": ["By Löwdin's projections, Sb1's p orbital along the axis of Vzz holds 1.34 electrons, and the two across it 1.16 each on average; Sb2's p orbital along the axis of Vzz holds 1.08 electrons, and the two across it 1.34 each on average. These counts move charge from anions to cations, so they compare only between sites with like neighbours, and to about 0.03 electron. In our tests such counts followed large changes of a gradient, but not always those of about 10%.", "At Ba, La and In, a coarser mesh of k-points may change the gradient by up to a quarter, or by 0.04 × 10²¹ V/m² where it is small.", "Where the asymmetry is near 1, Vzz's sign and axis say little."]}, "run_times": {"this_property": ["r²SCAN+rVV10 single point with electric field gradients, 2 runs (9 atoms): 31 s (648 k-points) and 55 s (1,280 k-points) on 16 vCPUs (AMD EPYC).", "r²SCAN+rVV10 single point (9 atoms, 300 k-points): 27 s on 16 vCPUs (AMD EPYC).", "Together these used 30 vCPU-minutes."]}}